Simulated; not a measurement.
{"property": "formation energy and charge levels of a defect in a 2D semiconductor or insulator", "host": "monolayer ZrSe₂ (1T)", "formula": "ZrSe2", "defect": "an adatom of H", "symbol": "H_ad", "series": ["Adatoms on monolayer ZrSe₂, with what is put in changing", "Monolayers with H as an adatom, with the host changing"], "method": "Plane-wave PAW DFT in our DFT code, on a free-standing monolayer that repeats only in its plane, with no symmetry and no vibrations. r²SCAN+rVV10 made 79 rough relaxations in a cell of 36 sites at one k-point, from different sites, remade bonds, random moves and net spins, and from the lowest neutral shapes among 120 relaxations in the learned potential PET-MAD and in another. r²SCAN+rVV10 relaxed the lowest few at each charge in the main cell of 108 sites at Γ, and HSE06, which has no dispersion here, relaxed the lowest few of those, and each charge's shape at the next. r²SCAN+rVV10 also tried HSE06's lowest. rev-vdW-DF2 relaxed only r²SCAN+rVV10's lowest, or failing that HSE06's. Each of these three functionals has its own lattice, which is held. Forces were brought under 0.025 eV/Å. The charges from −2 to +2 were tried. The screened hybrid is a single point on HSE06's structure. It is r²SCAN with a share of exact exchange that follows the sheet's calculated screening, from 7% at short range to 100% at long range. Spin–orbit coupling is only in the values that name it, which are single points with any moment along the normal. Each listed charge's lowest state in the main cell was tested by our DFT code's search for lower electronic states. A charged cell is corrected to a lone defect by our own form of the dielectric-slab correction (after Komsa and others, Phys. Rev. X 4, 031044), with r²SCAN+rVV10's static polarisabilities and the far atoms' potentials.", "lab_check_and_known_error": "This kind missed its lab check for levels, sites and ionisation energies, and passed it for the type of doping. The levels were measured by tunnelling in Mo and W dichalcogenides on substrates, while these sheets are free, and are themselves uncertain by 0.1 to 0.35 eV. With spin–orbit shifts added, HSE06's one-electron levels missed 21 measured depths by 0.30 eV on average (14% of the gap, against a mark of 10%), mostly by being shallower, and ordered 87% of clearly different pairs rightly. Its charge transition levels missed 12 by 0.29 eV (15%), the screened hybrid's by 0.27 (14%), and both ordered only 55% rightly. HSE06 had the measured type of doping in 24 of 26 cases, and the site, shape or spin in 10 of 14, some of them measured on thicker crystals, and two hosts' ionisation energies missed by 3% on average. Before doubtful measurements were set aside those were 25 of 29, 10 of 15 and, for three hosts, 6%. No formation energy was checked against a measurement. In r²SCAN+rVV10, and mostly in Mo and W dichalcogenides, a cell about twice as large moved formation energies and levels by 0.02 eV on average (under 1% of the mean energy or gap), though a shallow carrier's can move by 0.2. In that functional VASP repeated 49 formation energies to 0.02 eV on average (0.7% of their mean size), and 99 levels to under 0.01 eV (0.3% of the gap). In 59 cases from across this kind, a search with three times the starts found an HSE06 state that was over 0.1 eV lower (4% of a typical gap) at 10 of 195 charges, by up to 0.85 eV, though at none in a Mo or W dichalcogenide.", "definitions": "A defect counts as named while its guests stay near their sites and no other atom leaves its own by most of a bond. Other defects of the same atoms, such as swaps, weren't searched in full. Charge transition levels are thermodynamic, between the lowest shapes and spins found at each charge, and include the weakly screened energy of charging a sheet in vacuum. Of the band gaps, only the screened hybrid's and G₀W₀'s have that energy too, so a level just beyond another method's edge (a negative depth) can be inside a free sheet's gap. The screened hybrid's depths can be a few tenths of an eV too large, as its gap is mostly wider than G₀W₀'s and lacks spin–orbit coupling. A substrate or a dielectric would narrow the gap, and make donors and acceptors shallower. A carrier spreads over the cell if its mean weight on the outer half of the atoms is over 60% of that on all. A charge that is only such a carrier isn't counted, and a method that doesn't hold a charge has no value for its levels. A defect that is positive at mid-gap acts as a donor, and one that is negative as an acceptor, while a neutral one may still be a deep trap. There two charges are given where a level lies within 0.1 eV, and a neutral defect's spread carrier counts as given up. The screening length is 2π times the in-plane polarisability. One-electron levels are Kohn–Sham eigenvalues above that method's valence band, aligned by the far atoms with no charge correction. They're among the ten bands on either side of the last filled one, less those that spread over the cell. Without spin or spin–orbit coupling each holds two electrons. HSE06's solid reservoirs have r²SCAN+rVV10's cells, which are scaled to its own minimum unless they hold layers, chains or molecules. In a limit that is rich in one of the host's elements, the monolayer sets the other's, and no further compound is considered. A method in which the monolayer is unstable against its elements has no such limits. Heights count from the bent sheet, and nearest atoms are in Å from the defect's middle, with z along the normal. Moments are Hirshfeld's. A small v is a vacancy.", "notes": ["At the charge +2, r²SCAN+rVV10 didn't hold a further hole at the defect.", "At the charge -2, r²SCAN+rVV10 didn't hold a further electron at the defect.", "In HSE06 the charge -1 is stable over less than 0.15 eV, which is within the method's error."], "host_values": {"lattice_constants_Å": {"HSE06": [3.792], "r²SCAN+rVV10": [3.793], "rev-vdW-DF2": [3.777]}, "bonds_in_HSE06_Å": {"Zr–Se": [2.69]}, "band_gap_eV": {"HSE06": 1.21, "screened hybrid": 1.82, "r²SCAN+rVV10": 0.84, "rev-vdW-DF2": 0.46, "r²SCAN+rVV10 with spin–orbit coupling": 0.69, "G₀W₀ from r²SCAN, on HSE06's structure": 1.74}, "valence_band_from_the_vacuum_eV": {"HSE06": -6.18, "screened hybrid": -6.5, "r²SCAN+rVV10": -5.99, "rev-vdW-DF2": -5.76, "r²SCAN+rVV10 with spin–orbit coupling": -5.83}, "static_screening_length_in_r²SCAN+rVV10_Å": 169.1, "carriers_trapped_by_the_perfect_sheet": {"about": "In the same cells and methods, the sheet with no defect was searched for a pair of holes or of electrons that traps itself, from joined atoms and broken bonds, and in HSE06 for a single carrier, from a few distortions. A positive depth means that they are lower trapped than in the band, and a negative one that the state is metastable. No barrier to trapping was calculated, and none of this was checked against a measurement.", "states": [{"carriers": "two holes", "structure_in_HSE06": "Of the host's atoms, these have drawn together: Se–Se from 3.79 to 2.39 Å. Of the host's atoms, these have drawn apart: Se–Zr from 2.69 to 3.69 Å (×2). The sheet bends by 0.3 Å across the cell.", "transition": "(+2/0)", "above_the_valence_band_eV": {"HSE06": -0.48, "screened hybrid": -0.25, "r²SCAN+rVV10": -0.73}}]}, "formation_energy_eV_per_formula_unit": {"HSE06": -4.71, "r²SCAN+rVV10": -4.49, "rev-vdW-DF2": -3.9}}, "formation_energy_when_neutral_eV": {"caution": "Some of these results are doubtful; see the notes after them.", "from H₂ gas": {"HSE06": 1.02, "r²SCAN+rVV10": 0.92, "rev-vdW-DF2": 0.79}, "notes_on_the_results": {"caution": ["A carrier spreads over the cell, so this value depends on the cell's size. In r²SCAN+rVV10 it moves by +0.11 eV from Γ to the zone's boundary."]}}, "energy_released_as_the_free_neutral_atom_joins_the_sheet_eV": {"HSE06": 1.25, "r²SCAN+rVV10": 1.41, "rev-vdW-DF2": 1.64}, "charge_with_the_Fermi_level_at_mid_gap": {"HSE06": "+1", "screened hybrid": "+1", "r²SCAN+rVV10": "+1", "rev-vdW-DF2": "+1"}, "charges_stable_within_the_gap": {"HSE06": [1, 0, -1], "screened hybrid": [1, 0, -1]}, "charge_transition_levels": [{"transition": "(+1/0)", "caution": "Some of these results are doubtful; see the notes after them.", "from_the_vacuum_eV": {"HSE06": -5.19, "screened hybrid": -5.21, "r²SCAN+rVV10": -5.33, "rev-vdW-DF2": -5.48, "r²SCAN+rVV10 with spin–orbit coupling": -5.32}, "above_the_valence_band_eV": {"HSE06": 0.99, "screened hybrid": 1.28, "r²SCAN+rVV10": 0.66, "rev-vdW-DF2": 0.29, "r²SCAN+rVV10 with spin–orbit coupling": 0.51}, "below_the_conduction_band_eV": {"HSE06": 0.22, "screened hybrid": 0.54, "r²SCAN+rVV10": 0.18, "rev-vdW-DF2": 0.17, "r²SCAN+rVV10 with spin–orbit coupling": 0.18}, "notes_on_the_results": {"caution": ["A carrier spreads over the cell, so this is a shallow, band-like level whose depth is mostly set by the cell's size, above all in the screened hybrid. In r²SCAN+rVV10 it moves by +0.07 eV from Γ to the zone's boundary."]}}, {"transition": "(0/-1)", "caution": "Some of these results are doubtful; see the notes after them.", "from_the_vacuum_eV": {"HSE06": -5.07, "screened hybrid": -5.14, "r²SCAN+rVV10": -5.02, "rev-vdW-DF2": -5.04, "r²SCAN+rVV10 with spin–orbit coupling": -5.02}, "above_the_valence_band_eV": {"HSE06": 1.11, "screened hybrid": 1.36, "r²SCAN+rVV10": 0.97, "rev-vdW-DF2": 0.72, "r²SCAN+rVV10 with spin–orbit coupling": 0.82}, "below_the_conduction_band_eV": {"HSE06": 0.09, "screened hybrid": 0.46, "r²SCAN+rVV10": -0.13, "rev-vdW-DF2": -0.26, "r²SCAN+rVV10 with spin–orbit coupling": -0.13}, "notes_on_the_results": {"caution": ["A carrier spreads over the cell at one of the two charges, so this value depends on the cell's size. In r²SCAN+rVV10 it moves by -0.04 eV from Γ to the zone's boundary. At the charge -1 the same atoms were 0.4 eV lower as another defect, in r²SCAN+rVV10's rough search, which isn't counted."]}}], "agreement_of_the_methods": "HSE06, r²SCAN+rVV10 and rev-vdW-DF2 agree on the sign of the formation energy from the elements, and span 0.23 eV, or 23% of the largest. HSE06, screened hybrid, r²SCAN+rVV10 and rev-vdW-DF2 agree on its charge at mid-gap. From the vacuum, the 4 functionals' (+1/0) levels span 0.29 eV, or 24% of HSE06's gap. From the vacuum, the 4 functionals' (0/-1) levels span 0.12 eV, or 10% of HSE06's gap.", "states": [{"charge": 1, "method": "HSE06", "net_spin_μB": 0, "structure": "One H lies 1.34 Å beyond the sheet's outer plane of atoms, in line with a site of Se along the normal, with 1 Se at 1.46 Å.", "Bader_charges_e": ["H +0.00"], "one_electron_levels_in_the_gap_eV": {"HSE06": [], "r²SCAN+rVV10 with spin–orbit coupling": []}, "charge_correction_eV": 0.44, "nearest_atoms": ["H 0.00 0.00 2.83", "Se -0.02 0.00 1.36", "Zr 2.03 1.18 -0.15", "Zr -0.02 -2.38 -0.15", "Zr -2.08 1.19 -0.15", "Se 3.76 0.01 1.50", "Se 1.88 3.27 1.50", "Se 1.86 -3.28 1.50", "Se -1.92 3.27 1.50", "Se -1.90 -3.28 1.50", "Se -3.80 0.01 1.50"], "next_states_found": [{"higher_by_eV": {"HSE06": 0.17}, "net_spin_μB": 0, "structure": "One H lies 0.39 Å beyond the sheet's outer plane of atoms, leaning from its nearest atom, with 1 Se at 1.48 Å. Of the host's atoms, these have drawn apart: Se–Zr from 2.69 to 3.38 Å."}]}, {"charge": 0, "method": "HSE06", "net_spin_μB": 1, "structure": "One H lies 1.34 Å beyond the sheet's outer plane of atoms, in line with a site of Se along the normal, with 1 Se at 1.46 Å.", "Bader_charges_e": ["H -0.01"], "electrons_spread_over_the_cell": 1, "one_electron_levels_in_the_gap_eV": {"HSE06": [], "r²SCAN+rVV10 with spin–orbit coupling": []}, "nearest_atoms": ["H 0.00 0.00 2.83", "Se 0.00 0.00 1.37", "Zr 2.06 1.19 -0.13", "Zr 0.00 -2.38 -0.13", "Zr -2.07 1.19 -0.13", "Se 3.78 0.01 1.51", "Se 1.88 -3.28 1.51", "Se 1.90 3.28 1.51", "Se -1.89 -3.28 1.51", "Se -3.79 0.01 1.51", "Se -1.91 3.28 1.51"], "next_states_found": [{"higher_by_eV": {"HSE06": 0.18}, "net_spin_μB": 1, "structure": "One H lies 0.38 Å beyond the sheet's outer plane of atoms, with 1 Se at 1.49 Å and 1 Zr at 2.42 Å. Of the host's atoms, these have drawn apart: Se–Zr from 2.69 to 3.30 Å."}, {"higher_by_eV": {"HSE06": 0.94}, "net_spin_μB": 1, "structure": "One H lies 0.59 Å beyond the sheet's outer plane of atoms, in line with a site of Zr along the normal, with 1 Zr at 1.81 Å. The sheet bends by 0.2 Å across the cell."}]}, {"charge": -1, "method": "HSE06", "net_spin_μB": 0, "structure": "One H lies 0.59 Å beyond the sheet's outer plane of atoms, in line with a site of Zr along the normal, with 1 Zr at 1.81 Å. The sheet bends by 0.2 Å across the cell.", "Bader_charges_e": ["H -0.33"], "one_electron_levels_in_the_gap_eV": {"HSE06": [], "r²SCAN+rVV10 with spin–orbit coupling": []}, "charge_correction_eV": 0.41, "nearest_atoms": ["H 0.00 0.00 2.32", "Zr -0.01 0.00 0.51", "Se 2.08 -1.21 1.78", "Se -0.01 2.41 1.79", "Se -2.09 -1.20 1.78"]}], "lowest_neutral_shapes_of_the_search": [{"method": "r²SCAN+rVV10, roughly, in the small cell", "above_the_lowest_eV": 0.0, "net_spin_μB": 1, "structure": "One H lies 1.35 Å beyond the sheet's outer plane of atoms, in line with a site of Se along the normal, with 1 Se at 1.46 Å."}, {"method": "r²SCAN+rVV10, roughly, in the small cell", "above_the_lowest_eV": 0.09, "net_spin_μB": 1, "structure": "One H lies 0.27 Å beyond the sheet's outer plane of atoms, with 1 Se at 1.58 Å and 1 Zr at 2.12 Å."}, {"method": "r²SCAN+rVV10, roughly, in the small cell", "above_the_lowest_eV": 0.1, "net_spin_μB": 1, "structure": "One H lies 0.35 Å beyond the sheet's outer plane of atoms, with 1 Se at 1.56 Å and 1 Zr at 2.12 Å."}, {"method": "r²SCAN+rVV10, roughly, in the small cell", "above_the_lowest_eV": 1.02, "net_spin_μB": 1, "structure": "One H lies 2.11 Å beyond the sheet's outer plane of atoms, in line with a site of Zr along the normal, with 1 Zr at 3.69 Å. No covalent bond's length joins the H to the sheet."}], "run_times": ["r²SCAN+rVV10 single point in our DFT code (36 atoms): 15 s on 4 vCPUs (AMD EPYC).", "r²SCAN+rVV10 rough relaxations of the search, up to eight in turn, in our DFT code, 14 runs (37 atoms): 44 to 7,752 s each on 4 vCPUs (AMD EPYC, Intel Xeon).", "relaxations with a learned potential, and not DFT (37 atoms): 3 s on one shared H100.", "relaxations with the learned potential PET-MAD, and not DFT (37 atoms): 101 s on 16 vCPUs (AMD EPYC).", "r²SCAN+rVV10 single point in our DFT code, 5 runs (108 to 109 atoms): 89 to 178 s each on 16 vCPUs (AMD EPYC).", "r²SCAN+rVV10 relaxation in our DFT code, 10 runs (109 atoms): 140 to 577 s each on 16 vCPUs (AMD EPYC, Intel Xeon).", "HSE06 single point in our DFT code (108 atoms): 17 s on one H200.", "HSE06 relaxation in our DFT code, 6 runs (109 atoms): 14 to 29 s each on one H200.", "HSE06 relaxation in our DFT code (109 atoms): 22 s on one H100.", "HSE06 search for a lower electronic state in our DFT code, 2 runs (109 atoms): 51 to 65 s each on one H200.", "r²SCAN+rVV10 search for a lower electronic state in our DFT code, 3 runs (109 atoms): 358 to 415 s each on 16 vCPUs (AMD EPYC).", "screened hybrid single point in our DFT code (108 atoms): 40 s on one H200.", "screened hybrid single point with a search for a lower electronic state in our DFT code, 3 runs (109 atoms): 73 to 176 s each on one H200.", "rev-vdW-DF2 single point in our DFT code (108 atoms): 76 s on 16 vCPUs (AMD EPYC).", "rev-vdW-DF2 relaxation with a search for a lower electronic state in our DFT code, 3 runs (109 atoms): 138 to 369 s each on 16 vCPUs (AMD EPYC).", "r²SCAN+rVV10 spin–orbit single point in our DFT code (108 atoms): 14 s on one H200.", "r²SCAN+rVV10 spin–orbit single point with a search for a lower electronic state in our DFT code, 3 runs (109 atoms): 27 to 48 s each on one H200.", "HSE06 search for a lower electronic state in our DFT code (109 atoms): 73 s on one H100."]}